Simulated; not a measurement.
{"formula": "NaSr3BiO6", "space_group": "R-3c", "property": "dielectric response", "method": {"name": "r²SCAN perturbation theory, at 0 K", "program": "dft", "known_error": "In our tests of r²SCAN on salts of Pb or Bi, without spin–orbit coupling, the static permittivity was typically 17% from the measured one and up to 68% (12 crystals), and no electronic permittivity under 10 was compared with a measurement."}, "notes": ["The indices and the reflectance, at normal incidence, hold well below the gap and above the vibrations, and the polarisability is by Clausius and Mossotti's relation. A single permittivity is a mean over directions, and the single index and the reflectance follow from the mean electronic permittivity. The principal indices are listed lowest first, and the birefringence is their spread.", "Tensors have x along a and y in the plane of a and b, and a Born tensor is that of the atom at its site's listed position, with a row for each direction of the field.", "The listed frequencies are harmonic, at Γ and transverse, with each degenerate set given once. Stability away from Γ wasn't calculated.", "The remaining notes are on the crystal's structure and ground state.", "The gap in r²SCAN is typically 20 to 30% too narrow, by our tests."], "values": {"static_permittivity": 13.3, "electronic_permittivity": 3.69, "ionic_permittivity": 9.58, "refractive_index": 1.92, "principal_refractive_indices": [1.896, 1.933, 1.933], "birefringence": 0.037, "reflectance_below_the_gap": 0.099, "electronic_polarisability_Å3_per_formula_unit": 19.0, "static_permittivity_tensor": [[14.4, 0, 0], [0, 14.4, 0], [0, 0, 10.9]], "electronic_permittivity_tensor": [[3.74, 0, 0], [0, 3.74, 0], [0, 0, 3.6]], "born_charges_e": [{"site": "Na", "mean": 0.99, "tensor": [[0.84, 0, 0], [0, 0.84, 0], [0, 0, 1.28]]}, {"site": "Sr", "mean": 2.5, "tensor": [[2.46, 0, 0], [0, 2.63, 0.35], [0, 0.3, 2.41]]}, {"site": "Bi", "mean": 4.24, "tensor": [[4.36, 0.06, 0], [-0.06, 4.36, 0], [0, 0, 3.99]]}, {"site": "O", "mean": -2.12, "tensor": [[-1.95, 0.26, -0.22], [0.17, -2.33, 0.51], [-0.24, 0.52, -2.08]]}], "infrared_active_frequencies_cm-1": [94, 96, 113, 141, 142, 173, 186, 210, 246, 272, 288, 292, 310, 348, 487, 494, 523], "permittivity_that_each_adds": [0.88, 0.26, 0.01, 0.58, 0.5, 2.78, 0.19, 0.04, 0.01, 1.03, 1.06, 0.9, 0.24, 0.31, 0.34, 0.07, 0.37], "other_optical_frequencies_cm-1": [107, 108, 109, 119, 136, 149, 155, 161, 177, 186, 197, 202, 206, 270, 286, 330, 330, 355, 370, 372, 497, 522, 543, 593, 597], "highest_polar_longitudinal_frequency_cm-1": 594}, "structure": {"cell": {"a": 9.955, "c": 11.739}, "sites": [["Na", "6a", 0, 0, 0.25], ["Sr", "18e", 0.3501, 0, 0.25], ["Bi", "6b", 0, 0, 0], ["O", "36f", 0.0297, 0.1868, 0.397]], "relaxed_in": "r²SCAN", "starting_structure": "a calculated one from the Materials Project"}, "ground_state": {"method": "r²SCAN", "program": "dft", "energy_above_hull_meV_per_atom": 0, "magnetic_order": "none"}, "notes_on_the_results": {"notes": ["Of the 9.58 that the ions add to the mean permittivity, 2.78 comes from the vibration at 173 cm⁻¹ (kinetic energy 47% Sr, 26% Na and 21% O), 1.06 from that at 288 cm⁻¹ (53% Na and 45% O) and 1.03 from that at 272 cm⁻¹ (72% O and 18% Bi). The lowest vibration that adds 0.1 or more is at 94 cm⁻¹ (73% Sr and 21% Bi), and adds 0.88. The polar vibrations' mean frequency, weighted by what each adds and taken over inverse squares, is 171 cm⁻¹.", "The lowest optical vibration's kinetic energy is 73% Sr and 21% Bi, and the highest one's 100% O.", "The structure's symmetry forbids piezoelectricity."]}, "run_times": {"this_property": ["r²SCAN DFPT Γ-point phonons, permittivity and Born charges with their ground state (22 atoms, 54 k-points, further k-points of its own for the field's response): 1.7 min on 16 vCPUs (Intel Xeon)."]}}